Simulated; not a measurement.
{"formula": "NaHgAs", "space_group": "Fddd", "property": "orbital make-up of the electronic states", "method": {"name": "r²SCAN+rVV10, with Löwdin's projections of the states", "program": "our DFT code", "known_error": "In our tests on 61 crystals, our DFT code and VASP agreed within 0.05 eV on a centre and 1 point on a share nine times in ten, but another choice of orbitals often changes a share by 10 to 60% of itself, and typically moves a centre by 0.1 eV, or by 0.3 for an early metal's d and 0.7 for a metal's p."}, "notes": ["Our DFT code projects the states on free atoms' orbitals, made orthogonal by Löwdin's method, and our own script averages over energy, so counts and shares are approximate.", "A shell's centre is the mean energy of the middle 80% of its filled states, over all its element's atoms, and its marks are the means around their 10% and 90% points. Its count includes its share of the bonds, so a formally empty shell has one too.", "Energies are from the valence-band top, and states are counted down to −17 eV. A shell may have gaps between its marks, so its centre is a mean and needn't be a level. Weight in a distant band can pull a mark far out, and the centre too.", "The shares of the highest filled and the lowest empty state are means over any states that are degenerate with them. Those within 0.3 eV can differ, since a flatter band nearby can outweigh that state.", "These states are calculated without spin–orbit coupling, which would split Hg 5d.", "The remaining notes are on the crystal's structure and ground state.", "Without spin–orbit coupling, a narrow gap in r²SCAN+rVV10 of a compound of Sb, Te, Hg or Tl can be too wide as well as too narrow."], "caution": "Some of these results are doubtful; see the notes after them.", "values": {"filled_shells": {"Hg 5d": {"electrons_per_atom": 9.9, "centre_eV": -7.17, "lower_mark_eV": -7.7, "upper_mark_eV": -6.8}, "As 4s": {"electrons_per_atom": 1.8, "centre_eV": -10.33, "lower_mark_eV": -11.4, "upper_mark_eV": -5.7}, "As 4p": {"electrons_per_atom": 4.4, "centre_eV": -1.84, "lower_mark_eV": -5.1, "upper_mark_eV": -0.6}}, "shares_within_0.3_eV_of_the_valence_band_top_percent": {"As 4p": 91, "Hg 5d": 4, "the rest": 5}, "shares_within_0.3_eV_of_the_conduction_band_bottom_percent": {"As 4p": 8, "As 4s": 1, "the rest": 90}, "shares_of_the_highest_filled_state_percent": {"As 4p": 94, "Hg 5d": 4, "the rest": 2}, "shares_of_the_lowest_empty_state_percent": {"As 4p": 4, "the rest": 96}}, "structure": {"origin_choice": 2, "cell": {"a": 10.118, "b": 10.224, "c": 12.827}, "sites": [["Na", "16g", 0.125, 0.125, 0.488], ["Hg", "16c", 0, 0, 0], ["As", "16f", 0.125, 0.3921, 0.125]], "relaxed_in": "r²SCAN+rVV10", "starting_structure": "a calculated one from the Open Quantum Materials Database"}, "ground_state": {"method": "r²SCAN+rVV10", "program": "our DFT code", "energy_above_hull_meV_per_atom": 20, "magnetic_order": "none"}, "notes_on_the_results": {"notes": ["The rest of the states lies in shells that aren't named, such as most elements' outer s, or in no orbital, as between the atoms. At the conduction-band bottom it is so large that the named shells are a poor description. Most metals' empty p shells aren't projected on, so their neighbours' counts and shares take in part of that weight.", "The remaining notes are on the crystal's structure and ground state.", "Another structure of this formula, one built by analogy with a form of NaCdAs, in space group Pnma, lies 6 meV per atom below the crystal."]}, "run_times": {"this_property": ["Our DFT code, r²SCAN+rVV10 single point with density of states (12 atoms, 5×5×5 k-mesh, 9×9×9 k-mesh for the density of states): 27 s on 16 vCPUs (AMD EPYC)."]}}